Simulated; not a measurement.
{"formula": "C4H8Br2CuN2O4", "space_group": "C2/c", "property": "magnetic ground state among collinear orders", "method": {"name": "r²SCAN+rVV10", "program": "dft", "known_error": "On insulators without a U in our tests, it told rightly whether a magnet has a net moment or is an antiferromagnet in 124 of 135, missed measured ordered moments by 0.4 μB on average, and gave an order to 9 of 22 that really have none. Its competing phases and elements may have used any of our builds. Put on one zero, their energies agreed within 0.13 meV per atom in nine of ten, but about one magnetic run in fifty ended in another state."}, "notes": ["The moments are spins alone, and a site's is that within a sphere whose radius is about 0.4 of its atom's shortest bond.", "Without a U, the gap in r²SCAN+rVV10 of a compound with moments on an open d shell can be several times too narrow."], "caution": "Some of these results are doubtful; see the notes after them.", "structure": {"cell": {"a": 17.216, "b": 5.637, "c": 10.611, "beta": 115.74}, "sites": [["N", "8f", 0.0863, 0.0409, 0.5424], ["H", "8f", 0.0505, 0.3445, 0.4185], ["H", "8f", 0.1085, 0.2708, 0.1576], ["H", "8f", 0.2056, 0.3778, 0.6028], ["H", "8f", 0.2294, 0.0375, 0.7702], ["Cu", "4c", 0.25, 0.25, 0], ["C", "8f", 0.0267, 0.1926, 0.4539], ["C", "8f", 0.0593, 0.1518, 0.088], ["O", "8f", 0.1685, 0.079, 0.5844], ["O", "8f", 0.2295, 0.4615, 0.1302], ["Br", "8f", 0.1138, 0.3575, 0.8188]], "relaxed_in": "r²SCAN+rVV10", "starting_structure": "a measured one from the Crystallography Open Database"}, "values": {"magnetic_order": "antiferromagnetic", "kind_of_order_is_decided_in_this_method": true, "net_moment_μB_per_formula_unit": 0.0, "site_moments_μB": {"Cu": [0.62, -0.62], "Br": [0.07, -0.07]}, "list_of_orders": [{"order": "the ground state's order (spins opposed in none of the Cu–Cu pairs at 5.63 Å, none at 6.01 Å and all at 7.92 Å)", "energy_meV_per_magnetic_atom": -8.2}, {"order": "spins opposed in all of the Cu–Cu pairs at 5.63 Å, half at 6.01 Å and all at 7.92 Å", "energy_meV_per_magnetic_atom": -8.0}, {"order": "spins opposed in none of the Cu–Cu pairs at 5.63 Å, all at 6.01 Å and all at 7.92 Å", "energy_meV_per_magnetic_atom": -7.8}, {"order": "spins opposed in none of the Cu–Cu pairs at 5.63 Å, half at 6.01 Å and half at 7.92 Å", "energy_meV_per_magnetic_atom": -4.3}, {"order": "parallel spins", "energy_meV_per_magnetic_atom": 0}]}, "ground_state": {"method": "r²SCAN+rVV10", "program": "dft", "energy_above_hull_meV_per_atom": 340}, "notes_on_the_results": {"notes": ["By their coarse meshes of k-points, the list's energies can be several meV off.", "Spins are parallel out to 6.01 Å, and opposed in all of the Cu–Cu pairs at 7.91 Å and in all at 9.06 Å. The spins form alternating (100) layers, 7.8 Å apart.", "This is the lowest state found from nine collinear starts. The list's distances and energies, per Cu, are from rougher runs with fewer k-points, on the structure relaxed from parallel spins. With the two compared states relaxed and with the full k-points, this state lies 8.7 meV per Cu below parallel spins. The list leaves out further states, from −4.1 up."]}}